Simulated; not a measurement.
{"formula": "TaRhAuZn", "space_group": "P4mm", "property": "electric field gradients and quadrupole couplings", "method": {"name": "r²SCAN", "program": "dft", "known_error": "These runs use's own PAW data, which differ from the ground state's."}, "notes": ["The gradients are for atoms at rest. Vzz is the tensor's principal value of largest size. A coupling is the size of eQVzz/h, for the isotope's tabulated quadrupole moment Q (Stone, IAEA, INDC(NDS)-0833, 2021).", "Spin–orbit coupling is left out, which can move the gradients at and beside Ta and Au. In our tests it moved some heavy elements' by next to nothing, and Bi's in Bi₂Se₃ by over half."], "caution": "Some of these results are doubtful; see the notes after them.", "values": {"sites": {"Ta": {"Vzz_1e21_V_per_m2": 7.28, "asymmetry": 0.0, "isotope": "181Ta", "quadrupole_coupling_size_MHz": 558, "highest_NQR_line_MHz": 120}, "Rh": {"Vzz_1e21_V_per_m2": 1.74, "asymmetry": 0.0}, "Au": {"Vzz_1e21_V_per_m2": -8.57, "asymmetry": 0.0, "Vzz_axis": "along c", "isotope": "197Au", "quadrupole_coupling_size_MHz": 113, "highest_NQR_line_MHz": 56.7}, "Zn": {"Vzz_1e21_V_per_m2": 0.79, "asymmetry": 0.0, "isotope": "67Zn", "quadrupole_coupling_size_MHz": 2.34, "highest_NQR_line_MHz": 0.702}}}, "structure": {"cell": {"a": 2.917, "c": 7.256}, "sites": [["Ta", "1a", 0, 0, 0], ["Rh", "1b", 0.5, 0.5, 0.2455], ["Au", "1b", 0.5, 0.5, 0.7148], ["Zn", "1a", 0, 0, 0.4638]], "relaxed_in": "r²SCAN", "starting_structure": "a calculated one from the Alexandria database"}, "ground_state": {"method": "r²SCAN", "program": "dft", "energy_above_hull_meV_per_atom": 61, "magnetic_order": "none"}, "notes_on_the_results": {"notes": ["By Löwdin's projections in the DFT code, Au's d orbitals hold 9.64 electrons, and dxy + dx²−y² − (dxz + dyz)/2 − dz² is +0.03, with z along the axis of Vzz. These counts move charge from anions to cations, so they compare only between sites with like neighbours, and to about 0.03 electron. A positive imbalance makes Vzz more positive, but uneven p orbitals, which aren't counted, often outweigh it.", "The gradient at Au is less sure than the known error says. Those of linear gold(I) were 11 to 38% too small, and those of square-planar gold(III) up to 1.9 mm/s off, most of all where the measured one is near zero.", "At Ta, Rh and Zn, a coarser mesh of k-points may change the gradient by up to a quarter, or by 0.04 × 10²¹ V/m² where it is small."]}, "run_times": {"this_property": ["r²SCAN single point with electric field gradients (4 atoms, 15,884 k-points): 9.0 min on 4 vCPUs (Intel Xeon).", "r²SCAN single point with electric field gradients on a coarser k-mesh as a check (4 atoms, 6,272 k-points): 2.4 min on 4 vCPUs (Intel Xeon).", "r²SCAN single point (4 atoms, 3,468 k-points): 28 s on 4 vCPUs (AMD EPYC).", "Together these used 47 vCPU-minutes."]}}